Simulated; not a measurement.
{"formula": "Tl5Te2I", "space_group": "I4/mcm", "property": "relaxed structure and formation energy", "method": {"name": "r²SCAN+rVV10", "program": "our DFT code"}, "notes": ["A learned potential took the relaxation's first steps, and DFT finished it. No distortion of lower symmetry was looked for, except any that an order of spins or orbitals brings, so the crystal may be unstable against one.", "The values with spin–orbit coupling rest on a further run, with no atom moved. All the others leave it out. In our tests on six compounds, our DFT code and VASP differed by 0.01 eV per atom on average in the coupling's effect on the formation energy.", "The hull is built from a list of measured and predicted phases of these elements, in the same method. Most of those were relaxed by a learned potential and then loosely by DFT, which in a few left the potential's cell as it was.", "Without spin–orbit coupling, which lowers free atoms of Tl, Pb, Bi and Po, the cohesive energy is too high.", "A label such as Tl1 counts that element's sites, in the structure's order.", "The formation energy is relative to hcp Tl, trigonal Te and solid I₂.", "Our list of phases has no other structure of this formula, so none was compared.", "Its two gaps alone don't show whether spin–orbit coupling has inverted the bands.", "Without spin–orbit coupling, a narrow gap in r²SCAN+rVV10 of a compound of Sb, Te, Hg or Tl can be too wide as well as too narrow.", "With spin–orbit coupling a gap in r²SCAN+rVV10 is usually too narrow, unless the bands are inverted, so it needn't be nearer the real one than the gap without."], "caution": "Some of these results are doubtful; see the notes after them.", "values": {"formation_energy_eV_per_atom": -0.455, "energy_above_hull_meV_per_atom": 0, "cohesive_energy_eV_per_atom": 2.73, "band_gap_eV": 0.61, "gap_is_direct": false, "least_direct_gap_eV": 0.64, "density_g_per_cm3": 8.49, "volume_Å3_per_atom": 34.31, "magnetic_order": "none", "formation_energy_with_spin_orbit_eV_per_atom": -0.388, "band_gap_with_spin_orbit_eV": 0.4, "least_direct_gap_with_spin_orbit_eV": 0.4, "dimensions_of_bonding": 3, "is_polar": false, "nearest_neighbours_Å": {"Tl–Te": 3.22, "Tl–I": 3.35}, "neighbours": {"Tl1": "2 I at 3.35 Å and 4 Te at 3.40 Å [TlI₂Te₄ octahedron]", "Tl2": "3 Te (1 at 3.22 and 2 at 3.40 Å), 4 Tl (1 at 3.69, 2 at 3.75 and 1 at 3.82 Å) and 2 I at 3.73 Å", "Te": "8 Tl (2 at 3.22 and 6 at 3.40 Å)", "I": "10 Tl (2 at 3.35 and 8 at 3.73 Å)"}, "lowest_mixture_of_other_formulas": [{"formula": "Tl2Te", "space_group": "C2/c", "share_of_atoms": 0.75, "formation_energy_eV_per_atom": -0.342, "structure_is_from": "the Materials Project"}, {"formula": "TlI", "space_group": "Cmcm", "share_of_atoms": 0.25, "formation_energy_eV_per_atom": -0.724, "structure_is_from": "the Materials Project"}], "energy_above_that_mixture_meV_per_atom": -18}, "measured": ["Measured: formation enthalpy -301.1 kJ/mol, or -0.3901 eV/atom (298 K, EMF).", "Measured: formation enthalpy -301.1 kJ/mol (298 K, EMF)."], "structure": {"cell": {"a": 9.049, "c": 13.407}, "sites": [["Tl", "4c", 0, 0, 0], ["Tl", "16l", 0.1443, 0.6443, 0.1494], ["Te", "8h", 0.3409, 0.8409, 0], ["I", "4a", 0, 0, 0.25]], "relaxed_in": "r²SCAN+rVV10", "before_relaxation": {"source": "a calculated one, made by putting other elements into a structure from the Materials Project or the Crystallography Open Database and relaxing it with the learned potential PET-OMat", "space_group": "I4/mcm", "cell": {"a": 9.242, "c": 13.919}, "sites": [["Tl", "4c", 0, 0, 0], ["Tl", "16l", 0.1445, 0.6445, 0.1434], ["Te", "8h", 0.3422, 0.8422, 0], ["I", "4a", 0, 0, 0.25]]}}, "notes_on_the_results": {"notes": ["With a gap as narrow as this crystal's, r²SCAN+rVV10 can put the wrong valley lowest, as it does in Ge.", "Through its 4 Te and 2 I, Tl1 shares faces with 8 Tl, and corners with 22 Tl (Tl–I/Te–Tl 111 to 180°). Through its 3 Te and 2 I, Tl2 shares faces with 3 Tl, edges with 7 Tl, and corners with 16 Tl (Tl–I/Te–Tl 61 to 147°).", "The relaxed crystal is itself among the listed phases, one built by analogy with a form of Tl₅Te₂Br.", "No moments survive from a start with parallel spins.", "The band gap is indirect, from Γ to the zone-boundary point k = (0, 0, 1). The least direct gap lies at Γ. Here k is in the reciprocal axes of the conventional cell."], "on_the_method": {"known_error": "On compounds with a large volume per atom in our tests, it missed measured formation enthalpies by 0.06 eV per atom and volumes by 1.7% on average. Its competing phases and elements may have used any of our builds. Put on one zero, their energies agreed within 0.13 meV per atom in nine of ten, but about one magnetic run in fifty ended in another state."}}, "run_times": {"relaxation_and_ground_state": ["The learned potential PET-MAD, first guess at the structure, which DFT may not use (16 atoms): 13 s on 4 vCPUs (Intel Xeon).", "Our DFT code, r²SCAN+rVV10 single point, 2 runs (16 atoms): 7 s (3×3×3 k-mesh) and 17 s (16 k-points, spin-polarised) on 4 vCPUs (Intel Xeon).", "Our DFT code, r²SCAN+rVV10 relaxation, 2 runs (16 atoms, 75 k-points): 6 s (2 steps) and 17 s (7 steps) on 16 vCPUs (Intel Xeon).", "Our DFT code, r²SCAN+rVV10 single point with band energies, 2 runs (16 atoms, 75 k-points): 5 s (bands at 6 k-points) and 23 s (bands at 42 k-points) on 16 vCPUs.", "Our DFT code, r²SCAN+rVV10+SOC single point with band energies, 2 runs (16 atoms, 3×3×3 k-mesh): 20 s (with a search for the band edges over many further k-points) and 29 s (bands at 6 k-points) on 16 vCPUs (Intel Xeon).", "Together these used 29 vCPU-minutes."]}}